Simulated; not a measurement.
{"formula": "TlSc2F7", "space_group": "Cmmm", "property": "effective masses", "method": {"name": "r²SCAN without spin–orbit coupling or phonons, as the bare bands' conductivity masses, averaged over each edge's carriers at 300 K", "program": "The DFT code and BoltzTraP2 26.3.1", "known_error": "We have no test on bands as narrow as its holes', whose masses depend strongly on the functional, and whose real carriers often hop as small polarons, while in our tests the electrons' masses of 12 semiconductors were 8% off HSE06's."}, "notes": ["A carrier's mass is the harmonic mean over directions.", "The distance to the next band is the least at one k-point, among the states within 0.1 eV of the edge.", "Coordinates of k are in the reciprocal axes of the conventional cell.", "The remaining notes are on the crystal's structure and ground state.", "The gap of a halide in r²SCAN is typically 25 to 35% too narrow, by our tests."], "values": {"electron_mass_mₑ": 2.7, "electron_masses_by_direction_mₑ": {"along c": 1.4, "along b": 3.6, "along a": 9.3}, "electron_density_of_states_mass_mₑ": 3.5, "effective_density_of_conduction_states_at_300_K_per_cm3": 1.6e+20, "conduction_bottom_at": "zone-boundary point k = (0, 1, 0)", "distance_to_the_next_conduction_band_eV": 0.17, "hole_mass_mₑ": 4.8, "hole_masses_by_direction_mₑ": {"along c": 3.6, "along b": 4.2, "along a": 8.9}, "hole_density_of_states_mass_mₑ": 4.6, "effective_density_of_valence_states_at_300_K_per_cm3": 2.5e+20, "valence_top_at": "zone-boundary point k = (0, 1, 0.5)", "distance_to_the_next_valence_band_eV": 1.37}, "structure": {"cell": {"a": 6.532, "b": 10.792, "c": 4.068}, "sites": [["Tl", "2a", 0, 0, 0], ["Sc", "4j", 0, 0.3088, 0.5], ["F", "2c", 0.5, 0, 0.5], ["F", "4i", 0, 0.302, 0], ["F", "8q", 0.1895, 0.1475, 0.5]], "relaxed_in": "r²SCAN", "starting_structure": "a calculated one, made by putting other elements into a structure from the Materials Project or the Crystallography Open Database and relaxing it with the learned potential PET-OMat"}, "ground_state": {"method": "r²SCAN", "program": "dft", "energy_above_hull_meV_per_atom": 0, "magnetic_order": "none"}, "run_times": {"this_property": ["r²SCAN single point with band energies (10 atoms, 72 k-points, bands at 72 k-points): 15 s on 4 vCPUs (Intel Xeon).", "r²SCAN single point with band energies, 4 runs (10 atoms, 72 k-points): from 7 s (bands at 320 k-points) to 12 s (bands at 289 k-points) on 16 vCPUs (Intel Xeon), summing to 37 s.", "BoltzTraP2, band interpolation and Boltzmann transport (10 atoms, 5 bands, 507 irreducible k-points): 5 s on 4 vCPUs (AMD EPYC).", "Together these used 11 vCPU-minutes."]}}